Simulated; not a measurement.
{"formula": "K3ZrIr2O9", "space_group": "P6_3/mmc", "property": "lattice thermal conductivity", "of": {"temperature_K": 300}, "method": {"name": "the phonons' Boltzmann equation with three-phonon, four-phonon and isotope scattering but none by electrons or spins, and wave-like tunnelling between branches, on forces from r²SCAN", "program": "The DFT code, phono3py 4.13 and FourPhonon 1.3, with our own scripts for the force constants", "known_error": "In our test on six metals, against the lattice's part in published calculations that have the electrons' scattering, three came within 15% and three were about 2 to 4 times too high, and four carbides and nitrides that we checked for their high values were 4 to 9 times too high."}, "notes": ["The crystal is taken as perfectly ordered, and any mixing of its elements on one kind of site, as in a solid solution, would usually lower the conductivity, and greatly if their masses differ widely.", "The conductivity is a mean over directions, for the perfect lattice as it is at 0 K, whether or not that survives to this temperature.", "The force constants were fitted to the forces in 22 randomly displaced supercells, without the long-range forces of Born charges, which need a gap.", "In r²SCAN the crystal has no gap, or one of under 0.1 eV. Heat that electrons carry, which is most of a good metal's, is left out, and so is their scattering of phonons. In our test, InAs, InSb and black phosphorus, whose calculated gaps are under 0.1 eV, came within 13% of their measured conductivities. Cu, TiC and θ-TaN came within 15% of the lattice's part in published calculations that have that scattering, but W was 4 times as high. Al was about 2 to 3.5 times as high as published even without it. TiN, HfN, TaC and NbC, which were checked for their high values, were 4 to 9 times as high as published lattice parts.", "The strongest bonds set the cubic forces' share, which says little of a loosely held atom.", "The carriers' medians are weighted by the heat that each mode carries, and that of the free path needn't be the product of the other two. These medians follow whichever modes still carry the heat, so more scattering can raise them.", "Branches are counted from the lowest at each wavevector.", "The phonons' mesh has 147 wavevectors, and a listed mode's share of the heat is that of all its equivalent wavevectors together. The modes nearest Γ also stand for the longer waves that the mesh misses, so their shares, and those of the lowest frequencies, depend on the mesh.", "Tunnelling between branches is in the conductivity, and is left out of the shares of the heat and of the medians.", "An element's sites are numbered in the order in which the structure lists them.", "The heat capacity and the diffusivity too are the vibrations' alone.", "The supercells' electrons are smeared by 0.2 eV, which weakens any anomaly that comes from the Fermi surface.", "Wavevectors q are in the reciprocal axes of the conventional cell.", "The values leave out spin–orbit coupling.", "The remaining notes are on the crystal's structure and ground state.", "Without a U, r²SCAN can turn an insulating oxide or halide with moments into a metal.", "The magnetic orders were compared without spin–orbit coupling, which is strong on Ir, and can change which is lowest.", "r²SCAN can give a metal moments that are too large, or that the real one lacks, and can choose the wrong order."], "caution": "Some of these results are doubtful; see the notes after them.", "values": {"conductivity_W_per_m_K": 3.8, "conductivity_by_axis_W_per_m_K": {"a": 3.6, "b": 3.6, "c": 4.3}, "isotopically_pure_conductivity_W_per_m_K": 3.9, "conductivity_in_100_nm_grains_W_per_m_K": 2.9, "conductivity_by_axis_within_one_100_nm_grain_W_per_m_K": {"a": 2.7, "b": 2.7, "c": 3.2}, "frequency_below_which_heat_is_carried_in_100_nm_grains_cm-1": {"50%": 69, "90%": 209}, "percent_of_heat_by_the_lowest_three_branches_in_100_nm_grains": 48, "lattice_thermal_diffusivity_mm2_per_s": 1.6, "isochoric_heat_capacity_MJ_per_m3_K": 2.45, "heat_carriers": {"median_free_path_nm": 25, "median_speed_km_per_s": 2.9, "median_lifetime_ps": 8.6, "percent_of_heat_capacity_that_carries_half_the_heat": 0.91}, "frequency_below_which_heat_is_carried_cm-1": {"50%": 65, "90%": 171}, "percent_of_heat_by_frequency_cm-1": {"0 to 50": 31, "50 to 75": 36, "75 to 100": 13, "100 to 125": 5, "125 to 150": 3, "150 to 175": 3, "175 to 200": 2, "200 to 225": 2, "225 to 250": 2, "over 250": 5}, "percent_of_heat_by_branch": {"1": 16, "2": 23, "3": 15, "4": 7, "5": 17, "6": 1, "7 to 90": 21}, "modes_that_carry_the_most_heat": [{"branch": 3, "at": "q = (1/7, 0, 0)", "equivalent_wavevectors": 6, "frequency_cm-1": 52, "speed_km_per_s": 5.1, "lifetime_ps": 12, "percent_of_heat": 7.3}, {"branch": 5, "at": "q = (1/7, 0, 1/3)", "equivalent_wavevectors": 12, "frequency_cm-1": 68, "speed_km_per_s": 5.2, "lifetime_ps": 7.1, "percent_of_heat": 7.2}, {"branch": 2, "at": "q = (1/7, 0, 1/3)", "equivalent_wavevectors": 12, "frequency_cm-1": 38, "speed_km_per_s": 2.9, "lifetime_ps": 23, "percent_of_heat": 7.1}, {"branch": 2, "at": "q = (1/7, 0, 0)", "equivalent_wavevectors": 6, "frequency_cm-1": 29, "speed_km_per_s": 2.9, "lifetime_ps": 32, "percent_of_heat": 5.9}, {"branch": 5, "at": "q = (0, 0, 1/3)", "equivalent_wavevectors": 2, "frequency_cm-1": 49, "speed_km_per_s": 6.1, "lifetime_ps": 20, "percent_of_heat": 5.2}, {"branch": 1, "at": "q = (1/7, 0, 1/3)", "equivalent_wavevectors": 12, "frequency_cm-1": 37, "speed_km_per_s": 3.0, "lifetime_ps": 11, "percent_of_heat": 3.8}, {"branch": 1, "at": "q = (1/7, 0, 0)", "equivalent_wavevectors": 6, "frequency_cm-1": 27, "speed_km_per_s": 3.0, "lifetime_ps": 17, "percent_of_heat": 3.6}, {"branch": 4, "at": "q = (1/7, 0, 1/3)", "equivalent_wavevectors": 12, "frequency_cm-1": 57, "speed_km_per_s": 3.0, "lifetime_ps": 8.6, "percent_of_heat": 2.1}], "heat_capacity_weighted_anharmonic_linewidth_percent_of_frequency": 1.7, "cubic_forces_at_classical_thermal_displacements_percent_of_harmonic": 17, "four_phonon_percent_of_heat_carrying_phonons_scattering": 8, "tunnelling_percent_of_conductivity": 9}, "structure": {"cell": {"a": 5.77, "c": 14.242}, "sites": [["K", "2b", 0, 0, 0.25], ["K", "4f", "1/3", "2/3", 0.1017], ["Zr", "2a", 0, 0, 0], ["Ir", "4f", "1/3", "2/3", 0.6535], ["O", "6h", 0.5239, 0.0478, 0.25], ["O", "12k", 0.1727, 0.3454, 0.5814]], "relaxed_in": "r²SCAN", "starting_structure": "a guess, made by putting other elements into another crystal's structure, and relaxing or resizing it with learned potentials"}, "ground_state": {"method": "r²SCAN", "program": "dft", "energy_above_hull_meV_per_atom": 11, "magnetic_order": "antiferromagnetic"}, "notes_on_the_results": {"notes": ["The forces are those of the antiferromagnetic state that was calculated, at 0 K. Its spins then have less symmetry than the crystal, so the fit averages the force constants over their domains, and misses the harmonic forces by 3.8%. Heat that the spins carry is left out, and so is their scattering of phonons. That scattering would lower the lattice's part, above all where the spins are disordered.", "The conductivity would be 10% higher without four-phonon scattering, and unchanged in the relaxation-time approximation.", "Our own correction for the longest sound waves, which phono3py's mesh samples poorly, gives 16% of the conductivity.", "The grains' walls are taken to scatter every phonon. The conductivity in grains includes 0.35 W/(m K) of tunnelling, which was calculated again with the walls' scattering added to the modes' widths. The values by axis within one grain include tunnelling.", "Tunnelling isn't calculated again for the mean values without four-phonon scattering and with one isotope of each element, but is held at 0.35 W/(m K).", "By the fitted force constants, the lowest optical mode at Γ is 57 cm⁻¹, moving the atoms mostly perpendicular to c, with 45% of its kinetic energy on Ir, 28% on O (26% on O2), 17% on Zr and 11% on K (11% on K2); and the lowest mode of the waves that double the cell, at A, is 33 cm⁻¹, moving the atoms mostly perpendicular to c, with 49% of its kinetic energy on Ir, 23% on O (17% on O2), 14% on K (10% on K2) and 13% on Zr. Under 40 cm⁻¹ the fit can be off by tens of cm⁻¹, and can hide a weak instability. A mode can be low because its atoms are heavy, so these shares needn't show which atom is held most loosely.", "A separate calculation of its harmonic spectrum, by frozen waves, found no imaginary mode at its own wavevectors.", "The remaining notes are on the crystal's structure and ground state.", "In its magnetic order, a distortion shifts atoms by up to 0.02 Å, which is averaged out in the structure that is given."]}, "run_times": {"this_property": ["Drawing of randomly displaced supercells: 3 s on 4 vCPUs (AMD EPYC).", "r²SCAN single point, 18 runs (spin-polarised): from 6.0 min (180 atoms, 10 k-points) to 36 min (300 atoms, 2×2×2 k-mesh) on 16 vCPUs (Intel Xeon), summing to 4.7 h.", "r²SCAN single point, 8 runs (spin-polarised): from 7.3 min (300 atoms, 12 k-points) to 15 min (180 atoms, 3×3×3 k-mesh) on 32 vCPUs, summing to 88 min.", "phono3py and FourPhonon, phonon Boltzmann transport with three-phonon scattering and randomly sampled four-phonon processes, after a fit of force constants to given forces (30 atoms, 147 three-phonon q-points): 2.6 min on 16 vCPUs (AMD EPYC).", "Together these used 124 vCPU-hours."]}}